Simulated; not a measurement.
{"formula": "Ag2F5", "space_group": "C2/c", "property": "Bader charges", "method": {"name": "r²SCAN, with Bader's analysis of the density", "program": "our DFT code", "known_error": "In our tests on over 100 crystals, our DFT code's and VASP's mean charges of an element differed by 0.01 e in the median, and by about 0.3 e at most, in perchlorates, where our DFT code's match a calculation with all the electrons."}, "notes": ["Sites are numbered by element in the order of the structure's list, and are given only where an element's atoms differ by 0.05 e or more.", "A Bader charge is not an oxidation state: in a salt it's usually smaller, and in an alloy it also counts how the atoms share the space.", "Our own script averages the atoms' charges, and gives any maximum of the density on a bond between two like atoms of a non-metal or metalloid to those atoms.", "Electrons between the atoms, as in an electride, count as an atom's unless the density has a maximum there."], "caution": "The crystal's structure or ground state is in some doubt; see the notes after the results.", "structure": {"cell": {"a": 13.259, "b": 4.897, "c": 6.36, "beta": 102.54}, "sites": [["Ag", "8f", 0.1453, 0.2532, 0.2861], ["F", "4e", 0, 0.0942, 0.25], ["F", "8f", 0.1077, 0.4422, -0.0452], ["F", "8f", 0.2041, 0.0705, 0.6506]], "relaxed_in": "r²SCAN", "starting_structure": "a calculated one from the Alexandria database"}, "values": {"mean_charges_e": {"Ag": 1.43, "F": -0.57}, "charges_of_unlike_sites_e": {"F1": -0.55, "F2": -0.56, "F3": -0.6}, "mean_basin_volumes_Å3": {"Ag": 13.9, "F": 14.5}}, "ground_state": {"method": "r²SCAN", "program": "our DFT code", "energy_above_hull_meV_per_atom": 53, "magnetic_order": "none"}, "notes_on_the_results": {"notes": ["The remaining notes are on the crystal's structure and ground state.", "The crystal lies 53 meV per atom above another structure of this formula, a measured one (COD 1509801) in space group P-1.", "By the formula's charges, there are holes on its Ag or its anions, which r²SCAN may spread too far. So the real crystal may have moments or a gap, as most other salts with such holes do in our calculations."]}, "run_times": {"this_property": ["Our DFT code, r²SCAN single point with Bader charges (14 atoms, 480 k-points): 14 s on 16 vCPUs (AMD EPYC)."]}}